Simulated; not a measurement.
{"material": "amorphous SiO₂/largely crystalline HfO₂ with an oxide layer of 50% Pr and 50% Ti, at 3.6×10¹⁴ cations/cm²", "family": "thinner and thicker dipole layers between amorphous silica and largely crystalline hafnia", "design": {"dopant": "Pr", "codopant": "Ti", "share": 50, "cations": 4}, "added_cations_1e14_per_cm2": {"Pr": 1.81, "Ti": 1.81}, "method": "Learned potentials made this structure. NEP89 quenched the two films, and PET-MAD relaxed them, and then, with every mass set to 25 u, melted the middle of the stack at 5000 K, held it at 3200 K for 4.5 ps, cooled it to 1400 K in 9 ps and then to 100 K, and relaxed it. r²SCAN in our DFT code at 500 eV (PAW, Γ point, dipole correction) then relaxed it for up to 12 steps, towards 0.12 eV/Å. Atoms tagged 0 stayed where the potentials put them, and those tagged 2 moved as one body. The undoped stacks' and crystalline oxides' values were calculated beforehand in our DFT code, with the same PAW files. A threshold shift is the vacuum step of a blank, which is the same stack with a layer of HfO₂, less this stack's. The learned potential is poor for open 4f shells, so it melted La in place of Pr, and only the DFT relaxation tells the two apart. There Pr is trivalent, with its 4f electrons held in the core, so their levels are left out of the gap. The blank's layer has as many cations as this one. What HSE06 adds to the blank is taken from a blank with eight. No cell was tested for whether bonds still join the silica to the hafnia.", "check_against_measurements": "At this dose the method failed its check. With La, Al and Y, mean shifts from the blank were 0.165 V off, where predicting no shift gives 0.166, though the three came out in the measured order. From the stack with no layer, which wasn't the check's zero, they were 0.05 V off. The measured values were interpolated or scaled from other doses, and the other elements and quantities are unchecked at this one. No measured shift was compared for Pr. Measured with Ti alone, in other stacks: about +0.25 V for 1 nm of its oxide (Maeng et al., Applied Physics Letters 96, 082905, 2010).", "limits": "There is no silicon channel, gate metal or fixed charge, and the layer was put at the interface by hand. The potentials have no explicit long-range electrostatics. PET-MAD's energies favour large dipoles more than r²SCAN's do, so it probably exaggerates differences between layers. The slab's free faces can set its gap. The melt's height is fixed by an assumed volume for each oxide, which the added thickness mostly repeats.", "note": "This is one small glass. Its step scatters from glass to glass by 0.6 to 1.2 V, depending on the layer, so only the mean of many is a prediction. A state's shares are as our DFT code divides it among the atoms, and another division would give other shares.", "caution": "Some of these results are doubtful; see the notes after them.", "zero_of_the_shifts": "The blank only adds HfO₂ to HfO₂, which should shift nothing, yet its vacuum step lies 0.21 ± 0.05 V from that of the stack with no layer, for an unknown cause. So the zero of these shifts is unsure by about that much, and those from the blank were mostly more negative than the measured ones.", "threshold_shift_of_all_cells_V": {"mean": -0.266, "standard_error": 0.067, "cells": 128, "mean_from_the_stack_with_no_layer": -0.053}, "r2SCAN": {"vacuum_step_hafnia_less_silica_eV": -2.2, "slab_gap_eV": 2.905, "highest_filled_state_shares": {"Si": 0.02, "O": 0.94, "Hf": 0.02, "Ti": 0.0, "Pr": 0.01}, "lowest_empty_state_shares": {"Si": 0.0, "O": 0.2, "Hf": 0.04, "Ti": 0.75, "Pr": 0.0}, "threshold_shift_V": 0.655, "largest_force_left_eV_per_angstrom": 0.109, "dopants": {"Pr": {"effective_coordination_number": 5.61, "oxygen_bond_angstrom": 2.429, "share_of_its_oxygens_on_Si": 0.33, "share_of_its_oxygens_on_Hf": 0.83}, "Ti": {"effective_coordination_number": 5.41, "oxygen_bond_angstrom": 1.955, "share_of_its_oxygens_on_Si": 0.25, "share_of_its_oxygens_on_Hf": 0.83}}, "Si_O_Si_bridges": 41, "oxygens_on_one_Si": 14, "O_O_bonds": 0}, "structure_from_the_learned_potentials": {"cell_angstrom": [10.5, 10.5, 27.0], "elements": "Si O Si Si Si O O O O Si O O Si O O O O O Si O O Si O O Si Si O Si O Si O O O O Si O O Si O Si O O O Si Si O Si Si Si O Si O O O Si O O O O O O O O Si O O O O O Si O O O Hf Hf Hf Hf Hf Hf O Hf O Hf O O O O O Hf Hf O O O O Hf O O O Hf O O O O O Hf O O O O Hf Hf Hf Hf O O O O O O O O Hf O Hf O O O Hf O O O O Hf O O O O Hf O Hf O O Hf O O Ti Pr O O Ti O O O O Pr", "tags": "11110110001110111110001100100110001001000111100100111100011001000011011112122121111121212221122221111212121121221211221111211221112211222222122211111111111", "positions_angstrom": [[3.422, 5.72, 15.03], [7.214, 8.207, 10.151], [5.317, 4.558, 11.672], [2.275, 7.301, 9.323], [8.864, 7.868, 6.191], [10.107, 2.089, 11.744], [1.407, 6.264, 10.246], [5.533, 2.681, 6.528], [7.373, 4.471, 5.888], [2.384, 2.802, 8.744], [3.189, 9.387, 12.699], [9.404, 3.991, 10.142], [2.438, 3.866, 13.031], [10.433, 10.126, 8.419], [4.472, 10.071, 10.369], [8.811, 1.19, 9.642], [9.706, 7.504, 9.978], [3.334, 1.772, 9.548], [8.257, 7.395, 9.256], [9.747, 3.645, 5.239], [7.304, 3.575, 8.332], [9.928, 2.061, 5.619], [1.314, 3.927, 11.896], [2.426, 8.595, 10.273], [4.35, 5.27, 8.648], [6.373, 3.944, 7.039], [4.622, 7.734, 11.449], [0.784, 9.171, 7.407], [3.167, 4.187, 8.529], [0.123, 6.84, 11.154], [0.591, 7.739, 12.419], [6.188, 0.344, 5.509], [8.029, 0.079, 7.355], [1.421, 7.861, 8.092], [0.194, 3.315, 10.874], [2.064, 2.247, 7.28], [4.922, 0.519, 7.862], [6.281, 1.776, 11.695], [10.311, 8.581, 6.27], [8.949, 4.845, 6.021], [3.718, 6.763, 8.728], [10.41, 6.442, 16.379], [10.06, 9.057, 16.738], [8.533, 4.498, 8.895], [4.644, 0.844, 9.424], [1.906, 10.106, 6.724], [2.13, 1.106, 6.147], [9.136, 0.887, 11.202], [5.07, 1.144, 6.362], [5.334, 5.141, 7.38], [2.016, 1.517, 15.26], [5.034, 9.464, 14.945], [5.871, 1.591, 10.144], [7.791, 5.844, 9.388], [7.746, 10.481, 5.749], [3.649, 1.097, 5.564], [9.071, 6.394, 5.516], [5.039, 4.927, 10.105], [6.386, 3.362, 11.864], [9.815, 1.931, 7.248], [0.899, 1.515, 5.148], [2.21, 2.63, 14.075], [9.45, 4.824, 7.578], [9.256, 0.728, 8.187], [8.181, 7.773, 7.676], [7.981, 8.925, 5.309], [2.254, 5.292, 13.91], [7.713, 1.073, 11.972], [8.751, 1.072, 5.032], [3.658, 8.98, 11.211], [6.082, 5.739, 12.433], [1.037, 2.886, 9.574], [3.292, 8.811, 16.526], [6.901, 9.452, 21.539], [0.028, 6.181, 13.971], [8.651, 6.868, 20.44], [5.148, 1.616, 20.438], [3.291, 5.125, 17.93], [5.149, 6.866, 20.441], [9.904, 4.43, 14.572], [6.958, 5.181, 17.721], [7.004, 6.606, 16.263], [6.651, 0.016, 14.141], [5.067, 4.053, 18.103], [1.648, 0.247, 21.908], [6.393, 1.199, 16.033], [10.404, 5.459, 19.961], [2.64, 6.219, 16.352], [10.4, 9.455, 21.54], [1.649, 6.866, 20.444], [10.396, 0.209, 19.956], [1.735, 1.356, 18.398], [5.124, 1.427, 18.261], [3.397, 0.204, 19.954], [10.4, 4.203, 21.542], [6.9, 2.729, 20.15], [1.647, 3.053, 21.965], [1.621, 4.074, 17.81], [5.407, 7.998, 16.494], [2.049, 0.006, 14.668], [6.743, 3.834, 16.173], [8.651, 8.304, 21.967], [4.035, 4.345, 15.665], [5.149, 0.245, 21.91], [6.8, 0.179, 17.765], [10.4, 7.985, 20.15], [8.788, 4.085, 17.683], [7.077, 8.866, 13.172], [8.647, 0.245, 21.914], [3.368, 0.002, 17.868], [8.651, 1.617, 20.439], [3.4, 9.452, 21.538], [0.109, 0.329, 17.796], [1.649, 8.306, 21.968], [5.188, 9.423, 17.986], [0.546, 1.515, 16.03], [6.901, 0.202, 19.954], [3.399, 7.979, 20.152], [9.86, 5.733, 12.086], [1.603, 9.444, 18.151], [8.633, 6.662, 18.243], [6.483, 7.57, 11.863], [10.399, 2.737, 20.147], [10.449, 5.138, 17.926], [1.613, 6.628, 18.429], [6.9, 7.979, 20.151], [8.646, 5.495, 21.911], [1.412, 7.907, 16.827], [8.68, 1.039, 18.124], [3.331, 1.519, 16.272], [5.15, 3.053, 21.964], [3.396, 5.452, 19.958], [5.106, 2.768, 16.557], [5.064, 6.629, 18.08], [6.897, 5.453, 19.956], [3.398, 2.73, 20.15], [5.147, 5.494, 21.914], [3.398, 4.201, 21.541], [8.651, 3.054, 21.967], [1.647, 1.618, 20.436], [7.302, 9.056, 16.597], [5.15, 8.304, 21.964], [6.9, 4.201, 21.539], [1.649, 5.496, 21.921], [1.573, 7.941, 14.747], [8.694, 7.616, 16.411], [8.787, 2.759, 15.504], [9.113, 7.536, 14.605], [9.778, 10.019, 11.622], [3.214, 8.977, 14.46], [4.35, 7.004, 14.712], [5.478, 1.127, 12.947], [3.92, 4.026, 12.402], [8.542, 0.57, 14.543], [10.295, 9.598, 13.732]]}, "structure_after_r2SCAN": {"cell_angstrom": [10.5, 10.5, 27.0], "elements": "Si O Si Si Si O O O O Si O O Si O O O O O Si O O Si O O Si Si O Si O Si O O O O Si O O Si O Si O O O Si Si O Si Si Si O Si O O O Si O O O O O O O O Si O O O O O Si O O O Hf Hf Hf Hf Hf Hf O Hf O Hf O O O O O Hf Hf O O O O Hf O O O Hf O O O O O Hf O O O O Hf Hf Hf Hf O O O O O O O O Hf O Hf O O O Hf O O O O Hf O O O O Hf O Hf O O Hf O O Ti Pr O O Ti O O O O Pr", "tags": "11110110001110111110001100100110001001000111100100111100011001000011011112122121111121212221122221111212121121221211221111211221112211222222122211111111111", "positions_angstrom": [[3.489, 6.19, 14.812], [7.206, 8.266, 10.145], [5.414, 4.782, 11.627], [2.333, 7.399, 9.313], [8.864, 7.868, 6.191], [10.105, 2.195, 11.725], [1.477, 6.453, 10.325], [5.533, 2.681, 6.528], [7.373, 4.471, 5.888], [2.384, 2.802, 8.744], [3.146, 9.754, 12.537], [9.418, 4.11, 10.152], [2.494, 4.238, 12.885], [10.433, 10.126, 8.419], [4.697, 10.167, 10.385], [8.792, 1.302, 9.598], [9.698, 7.555, 9.94], [3.276, 1.72, 9.551], [8.236, 7.42, 9.254], [9.747, 3.645, 5.239], [7.304, 3.575, 8.332], [9.928, 2.061, 5.619], [1.336, 4.107, 11.793], [2.555, 8.796, 10.1], [4.35, 5.27, 8.648], [6.373, 3.944, 7.039], [4.571, 7.881, 11.528], [0.784, 9.171, 7.407], [3.167, 4.187, 8.529], [0.147, 7.03, 11.149], [0.629, 8.027, 12.332], [6.188, 0.344, 5.509], [8.029, 0.079, 7.355], [1.421, 7.861, 8.092], [0.21, 3.414, 10.838], [2.064, 2.247, 7.28], [4.922, 0.519, 7.862], [6.247, 2.04, 11.592], [10.311, 8.581, 6.27], [8.949, 4.845, 6.021], [3.718, 6.763, 8.728], [10.471, 6.984, 16.241], [10.14, 9.576, 16.544], [8.516, 4.534, 8.886], [4.67, 0.927, 9.401], [1.906, 10.106, 6.724], [2.13, 1.106, 6.147], [9.088, 1.028, 11.159], [5.07, 1.144, 6.362], [5.334, 5.141, 7.38], [2.084, 1.963, 15.129], [5.062, 9.973, 14.808], [5.8, 1.87, 10.056], [7.766, 5.875, 9.374], [7.746, 10.481, 5.749], [3.649, 1.097, 5.564], [9.071, 6.394, 5.516], [5.11, 5.05, 10.067], [6.51, 3.606, 11.779], [9.815, 1.931, 7.248], [0.899, 1.515, 5.148], [2.271, 3.079, 13.989], [9.45, 4.824, 7.578], [9.256, 0.728, 8.187], [8.181, 7.773, 7.676], [7.981, 8.925, 5.309], [2.352, 5.726, 13.669], [7.634, 1.235, 11.889], [8.751, 1.072, 5.032], [3.702, 9.161, 11.145], [6.147, 5.956, 12.432], [1.024, 2.917, 9.552], [3.375, 9.258, 16.388], [6.981, 9.995, 21.328], [0.147, 6.595, 13.953], [8.731, 7.411, 20.23], [5.228, 2.159, 20.227], [3.365, 5.632, 17.725], [5.229, 7.409, 20.231], [10.152, 4.85, 14.729], [7.036, 5.682, 17.53], [7.071, 7.111, 16.079], [6.774, 0.425, 13.972], [5.146, 4.564, 17.89], [1.728, 0.79, 21.698], [6.488, 1.695, 15.812], [10.484, 6.002, 19.75], [2.654, 6.652, 16.116], [10.48, 9.998, 21.329], [1.729, 7.409, 20.234], [10.476, 0.752, 19.745], [1.814, 1.862, 18.199], [5.228, 1.954, 18.051], [3.478, 0.747, 19.743], [10.48, 4.746, 21.331], [6.981, 3.272, 19.939], [1.727, 3.596, 21.755], [1.708, 4.572, 17.673], [5.481, 8.505, 16.323], [2.105, 0.46, 14.522], [6.857, 4.318, 15.999], [8.731, 8.847, 21.756], [4.144, 4.839, 15.444], [5.229, 0.788, 21.7], [6.876, 0.702, 17.554], [10.481, 8.528, 19.939], [8.847, 4.591, 17.578], [7.008, 9.162, 13.164], [8.728, 0.788, 21.704], [3.451, 0.494, 17.68], [8.731, 2.16, 20.229], [3.48, 9.995, 21.328], [0.19, 0.821, 17.615], [1.729, 8.849, 21.758], [5.281, 9.942, 17.801], [0.614, 1.98, 15.88], [6.982, 0.745, 19.744], [3.479, 8.522, 19.942], [9.931, 5.954, 12.156], [1.686, 9.956, 17.971], [8.696, 7.197, 18.053], [6.461, 7.81, 11.892], [10.479, 3.28, 19.936], [10.53, 5.617, 17.716], [1.714, 7.13, 18.229], [6.981, 8.522, 19.94], [8.727, 6.038, 21.701], [1.487, 8.408, 16.658], [8.757, 1.577, 17.879], [3.414, 1.981, 16.108], [5.23, 3.596, 21.753], [3.476, 5.995, 19.748], [5.2, 3.277, 16.341], [5.125, 7.148, 17.894], [6.977, 5.996, 19.745], [3.479, 3.273, 19.94], [5.228, 6.037, 21.703], [3.478, 4.744, 21.331], [8.731, 3.596, 21.757], [1.727, 2.161, 20.225], [7.372, 9.581, 16.383], [5.23, 8.847, 21.754], [6.98, 4.744, 21.329], [1.729, 6.039, 21.71], [1.638, 8.4, 14.599], [8.756, 8.137, 16.238], [8.873, 3.15, 15.436], [9.195, 8.006, 14.457], [9.664, 10.134, 11.549], [3.314, 9.446, 14.312], [4.4, 7.503, 14.541], [5.432, 1.472, 12.863], [3.995, 4.279, 12.306], [8.669, 0.99, 14.365], [10.444, 9.98, 13.622]]}, "notes_on_the_results": {"known_limit": "Where our DFT code holds a lanthanide's 4f shell in the core, it uses pslibrary's PAW files with an added f projector. That projector was set by agreement with VASP, so a repeat in VASP isn't wholly independent. "}, "run_times": ["melt and quench of 2 cells with the learned potential PET-MAD, 64 runs (155 atoms): 2,982 to 7,378 s each on 4 vCPUs (AMD EPYC, Intel Xeon).", "r²SCAN relaxation in our DFT code, 128 runs (155 atoms): 131 to 1,157 s each on 16 vCPUs (AMD EPYC, Intel Xeon).", "HSE06 single point in our DFT code, 4 runs (155 atoms): 582 to 663 s each on 16 vCPUs (AMD EPYC)."]}